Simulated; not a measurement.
{"formula": "GdInO3", "space_group": "P6_3cm", "property": "piezoelectric response", "method": {"name": "PBEsol, from the Berry phases and stresses of strained cells, the Born charges and the vibrations at Γ, at 0 K, in its magnetic order", "program": "dft", "known_error": "In our tests of r²SCAN on three crystals like wurtzite, d₃₃ was 2 to 20% from the measured one, and a soft crystal's coefficients, or those whose electrons' and atoms' parts largely cancel, can be much further off; none of those tests was in PBEsol."}, "notes": ["The coefficients are the independent ones of one domain, in Voigt's notation, with x along a and y in the plane of a and b. e is for a held strain, and d for a free crystal.", "The remaining notes are on the crystal's structure and ground state.", "The gap of an oxide of Zn, Cd, In or tetravalent Sn in r²SCAN is often half the real one.", "r²SCAN can choose the wrong magnetic order, or give one to a crystal that really has none."], "caution": "Some of these results are doubtful; see the notes after them.", "values": {"largest_longitudinal_e_C_per_m2": 0.05, "largest_longitudinal_d_pC_per_N": 0.5, "largest_shear_d_pC_per_N": 0.7, "size_of_hydrostatic_d_pC_per_N": 0.2, "largest_longitudinal_g_mV_m_per_N": 4.4, "largest_thickness_coupling_k2_percent": 0.0, "largest_shear_thickness_coupling_k2_percent": 0.0, "largest_clamped_film_e31f_C_per_m2": 0.08, "largest_harvesting_figure_GPa": 0.1, "e_C_per_m2": {"e15": 0.02, "e31": -0.06, "e33": 0.05}, "d_pC_per_N": {"d15": 0.3, "d31": -0.4, "d33": 0.5}, "elastic_constants_GPa": {"C11": 216, "C12": 113, "C13": 113, "C33": 252, "C44": 63.5}}, "structure": {"cell": {"a": 6.358, "c": 12.344}, "sites": [["Gd", "2a", 0, 0, 0], ["Gd", "4b", "1/3", "2/3", 0.0364], ["In", "6c", 0.3336, 0, 0.2709], ["O", "2a", 0, 0, 0.3], ["O", "4b", "1/3", "2/3", 0.2453], ["O", "6c", 0.3065, 0, 0.1011], ["O", "6c", 0.3609, 0, 0.4392]], "relaxed_in": "r²SCAN", "starting_structure": "a measured one from the Crystallography Open Database"}, "ground_state": {"method": "r²SCAN", "program": "dft", "energy_above_hull_meV_per_atom": 0, "magnetic_order": "ferrimagnetic", "kind_of_order_is_decided_in_this_method": false}, "notes_on_the_results": {"notes": ["Perturbation theory here doesn't take r²SCAN with spin, so the crystal was relaxed again in PBEsol. These results are for that crystal, and the structure that is given is the one from which it began. The new cell is 1.2% smaller, and its gap on the k-mesh is 1.82 eV. Part of any difference from a crystal whose values are in another functional is then the functional's.", "The longitudinal e is largest in size along c, at +0.05 C/m². Of that, −0.07 comes from the electrons with the atoms held, and +0.12 from the atoms' shifts, to which the vibration at 308 cm⁻¹ (69% O and 29% In, by kinetic energy) gives +0.08.", "A plate's most nearly longitudinal thickness vibration has a coupling k² of under 0.1%, however the plate is cut. A shear thickness vibration's k² is under 0.1% in any cut.", "In a film that its substrate holds in the plane, the transverse coefficient e₃₁,f, which is the charge on its faces for a stretch in the plane, is up to 0.08 C/m² in size, with the film's normal along c. The harvesting figure e₃₁,f²/ε is up to 0.1 GPa, with the normal along c, where the film's relative permittivity is 13.5.", "In size, the largest longitudinal d is 0.5 pC/N, along c. The largest voltage coefficient g of a plate with electrodes on its faces, which is d over the free crystal's permittivity, both along its normal, is 4.4 mV m/N, along c. The largest shear coefficient of any cut is 0.7 pC/N in size, with the field along any direction 39° from c, and the shear in a plane that contains the field. The hydrostatic coefficient, which is the polarisation that an equal pressure on all sides gives, is 0.2 pC/N in size. For a field along the polar axis, in whichever sense gives the larger result, the least of the three principal strain coefficients is −0.4 pC/N. That is no further from zero than its error of 0.8 pC/N, so its sign isn't settled.", "No total e here reaches 0.1 C/m², and two programs' values can differ by 0.02 C/m², so e and the figures that follow from it are rough.", "The remaining notes are on the crystal's structure and ground state.", "Learned potentials relaxed some other structures of this formula and put them higher, and DFT didn't calculate them, so one may still be lower.", "The magnetic order is undecided, since the lowest states are too close to rank with confidence.", "The gap depends on the order: in r²SCAN and on the same k-points, another state, with opposed spins and no net moment, has a gap that is 0.11 eV wider."]}, "run_times": {"this_property": ["PBEsol single point, 2 runs (30 atoms, spin-polarised): 52 s (32 k-points) and 96 s (108 k-points) on 4 vCPUs (AMD EPYC).", "PBEsol relaxation (30 atoms, 32 k-points, spin-polarised, 7 steps): 2.6 min on 16 vCPUs (Intel Xeon).", "PBEsol single point with band energies, 2 runs (30 atoms, 108 k-points, spin-polarised): 56 s (bands at 40 k-points) and 76 s (bands at 18 k-points) on 16 vCPUs.", "PBEsol DFPT Γ-point phonons, permittivity and Born charges with their ground state (30 atoms, 75 k-points, 144-point k-mesh for the field's response in a reduced basis, spin-polarised): 23 min on 32 vCPUs (Intel Xeon).", "PBEsol single point with Berry-phase polarisation, 5 runs (30 atoms, 108 k-points, spin-polarised): 1.9 to 5.8 min each on 16 vCPUs, summing to 21 min.", "Together these used 19 vCPU-hours."]}}